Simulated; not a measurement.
{"formula": "LaGaOS2", "space_group": "Pbcm", "property": "lattice thermal conductivity", "of": {"temperature_K": 600}, "method": {"name": "the phonons' Boltzmann equation with three-phonon, four-phonon and isotope scattering, and wave-like tunnelling between branches, on forces from r²SCAN", "program": "The DFT code, phono3py 4.13 and FourPhonon 1.3, with our own scripts for the force constants", "known_error": "In our test of r²SCAN near 300 K on 7 crystals with such strongly damped phonons, it was typically a factor of 1.4 from the measured value, and mostly too low."}, "notes": ["The crystal is taken as perfectly ordered, and any mixing of its elements on one kind of site, as in a solid solution, would usually lower the conductivity, and greatly if their masses differ widely.", "The conductivity is a mean over directions, for the perfect lattice as it is at 0 K, whether or not that survives to this temperature.", "The force constants were fitted to the forces in 70 randomly displaced supercells, with Born charges found by perturbation theory with r²SCAN.", "The strongest bonds set the cubic forces' share, which says little of a loosely held atom.", "The carriers' medians are weighted by the heat that each mode carries, and that of the free path needn't be the product of the other two. These medians follow whichever modes still carry the heat, so more scattering can raise them.", "Branches are counted from the lowest at each wavevector.", "The phonons' mesh has 405 wavevectors, and a listed mode's share of the heat is that of all its equivalent wavevectors together. The modes nearest Γ also stand for the longer waves that the mesh misses, so their shares, and those of the lowest frequencies, depend on the mesh.", "Tunnelling between branches is in the conductivity, and is left out of the shares of the heat and of the medians.", "The grains' walls are taken to scatter every phonon. The values by axis within one grain have the bulk crystal's tunnelling.", "Wavevectors q are in the reciprocal axes of the conventional cell.", "The remaining notes are on the crystal's structure and ground state.", "A real form can lie above another if it is made at high pressure or temperature. DFT can also misrank two forms, as r²SCAN puts rutile above anatase, and hcp Co above bcc.", "The gap in r²SCAN is typically 20 to 30% too narrow, by our tests."], "caution": "Some of these results are doubtful; see the notes after them.", "structure": {"cell": {"a": 5.791, "b": 11.51, "c": 5.574}, "sites": [["La", "4d", 0.1501, 0.1075, 0.25], ["Ga", "4d", 0.4815, 0.8351, 0.25], ["O", "4c", 0.3758, 0.25, 0], ["S", "4d", 0.0999, 0.8452, 0.25], ["S", "4d", 0.3427, 0.5096, 0.25]], "relaxed_in": "r²SCAN", "starting_structure": "a calculated one from the Materials Project"}, "values": {"conductivity_W_per_m_K": 1.4, "conductivity_by_axis_W_per_m_K": {"a": 1.3, "b": 1.4, "c": 1.7}, "isotopically_pure_conductivity_W_per_m_K": 1.4, "conductivity_in_100_nm_grains_W_per_m_K": 1.3, "conductivity_by_axis_within_one_100_nm_grain_W_per_m_K": {"a": 1.1, "b": 1.2, "c": 1.5}, "frequency_below_which_heat_is_carried_in_100_nm_grains_cm-1": {"50%": 67, "90%": 413}, "percent_of_heat_by_the_lowest_three_branches_in_100_nm_grains": 47, "lattice_thermal_diffusivity_mm2_per_s": 0.67, "isochoric_heat_capacity_MJ_per_m3_K": 2.14, "heat_carriers": {"median_free_path_nm": 6.2, "median_speed_km_per_s": 2.5, "median_lifetime_ps": 2.8, "percent_of_heat_capacity_that_carries_half_the_heat": 1.2}, "frequency_below_which_heat_is_carried_cm-1": {"50%": 56, "90%": 379}, "percent_of_heat_by_frequency_cm-1": {"0 to 50": 45, "50 to 100": 23, "100 to 150": 10, "150 to 200": 4, "200 to 250": 3, "250 to 300": 1, "300 to 350": 3, "350 to 400": 3, "400 to 450": 3, "450 to 500": 1, "over 500": 5}, "percent_of_heat_by_branch": {"1": 15, "2": 19, "3": 20, "4": 4, "5": 5, "6": 1, "7 to 60": 36}, "modes_that_carry_the_most_heat": [{"branch": 3, "at": "q = (1/9, 0, 0)", "equivalent_wavevectors": 2, "frequency_cm-1": 36, "speed_km_per_s": 5.4, "lifetime_ps": 13, "percent_of_heat": 3.6}, {"branch": 3, "at": "q = (0, 1/5, 0)", "equivalent_wavevectors": 2, "frequency_cm-1": 29, "speed_km_per_s": 4.9, "lifetime_ps": 15, "percent_of_heat": 2.9}, {"branch": 3, "at": "q = (0, 1/5, 1/9)", "equivalent_wavevectors": 4, "frequency_cm-1": 46, "speed_km_per_s": 5.0, "lifetime_ps": 7.3, "percent_of_heat": 2.8}, {"branch": 3, "at": "q = (1/9, 1/5, 0)", "equivalent_wavevectors": 4, "frequency_cm-1": 46, "speed_km_per_s": 5.0, "lifetime_ps": 6.5, "percent_of_heat": 2.5}, {"branch": 2, "at": "q = (1/9, 1/5, 0)", "equivalent_wavevectors": 4, "frequency_cm-1": 26, "speed_km_per_s": 2.9, "lifetime_ps": 17, "percent_of_heat": 2.1}, {"branch": 3, "at": "q = (0, 0, 1/9)", "equivalent_wavevectors": 2, "frequency_cm-1": 35, "speed_km_per_s": 5.0, "lifetime_ps": 8.6, "percent_of_heat": 2.1}, {"branch": 1, "at": "q = (0, 1/5, 0)", "equivalent_wavevectors": 2, "frequency_cm-1": 18, "speed_km_per_s": 3.0, "lifetime_ps": 29, "percent_of_heat": 2.0}, {"branch": 2, "at": "q = (0, 0, 1/9)", "equivalent_wavevectors": 2, "frequency_cm-1": 20, "speed_km_per_s": 2.9, "lifetime_ps": 23, "percent_of_heat": 1.8}], "heat_capacity_weighted_anharmonic_linewidth_percent_of_frequency": 4.3, "cubic_forces_at_classical_thermal_displacements_percent_of_harmonic": 23, "four_phonon_percent_of_heat_carrying_phonons_scattering": 13, "tunnelling_percent_of_conductivity": 21}, "ground_state": {"method": "r²SCAN", "program": "dft", "energy_above_hull_meV_per_atom": 13, "magnetic_order": "none"}, "notes_on_the_results": {"notes": ["The conductivity would be 13% higher without four-phonon scattering, and unchanged in the relaxation-time approximation.", "Our own correction for the longest sound waves, which phono3py's mesh samples poorly, gives 10% of the conductivity.", "Tunnelling isn't calculated again for the mean values without four-phonon scattering, with one isotope of each element and in grains, but is held at 0.30 W/(m K).", "By the fitted force constants, the lowest optical mode at Γ is 61 cm⁻¹, moving the atoms mostly along c, with 54% of its kinetic energy on La and 34% on Ga; and the lowest mode of the waves that double the cell, at q = (1/2, 0, 0), is 38 cm⁻¹, moving the atoms mostly along c, with 73% of its kinetic energy on La and 21% on Ga. Under 40 cm⁻¹ the fit can be off by tens of cm⁻¹, and can hide a weak instability.", "At 600 K its phonons are strongly damped. Heat then also shifts their frequencies, which is left out, and can change the value by a third or more.", "A separate calculation of its harmonic spectrum, by frozen waves, found no imaginary mode at its own wavevectors.", "The remaining notes are on the crystal's structure and ground state.", "The crystal lies 13 meV per atom above another structure of this formula, one built by analogy with a form of LaGaOSe₂, in space group Pca2_1."]}, "run_times": {"this_property": ["Drawing of randomly displaced supercells: 1 s on 4 vCPUs (Intel Xeon).", "r²SCAN single point, 52 runs: from 9 s (60 atoms, 4 k-points) to 42 s (100 atoms, 6 k-points) on 16 vCPUs (AMD EPYC), summing to 18 min.", "r²SCAN single point, 22 runs: from 19 s (60 atoms, 2 k-points) to 32 s (80 atoms, 2 k-points) on 4 vCPUs (AMD EPYC), summing to 9.8 min.", "r²SCAN DFPT permittivity and Born charges with their ground state (20 atoms, 48 k-points, further k-points of its own for the field's response): 25 s on 16 vCPUs (AMD EPYC).", "phono3py and FourPhonon, phonon Boltzmann transport with three-phonon scattering and randomly sampled four-phonon processes, after a fit of force constants to given forces (20 atoms, 405 three-phonon q-points): 5.0 min on 16 vCPUs (Intel Xeon).", "Together these used 6.9 vCPU-hours."]}}